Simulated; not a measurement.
{"formula": "TcSbO2F8", "space_group": "P2_1/c", "property": "surface energy and band edges", "of": {"face": "(0 1 0)", "termination": "O (out of SbOF2), with F at 1.12 Å, Tc at 1.50 Å, half a plane of O2F2 at 2.27 Å, 2 F at 3.35 Å, 2 F at 3.68 Å, SbF2 (out of SbOF2) at 4.69 Å and SbOF2 at 5.06 Å beneath it as cut"}, "method": {"name": "r²SCAN+rVV10 on a slab, with HSE06 for the band edges that are marked so", "program": "dft", "known_error": "In our tests on ten faces, ionisation energies were on average 0.4 eV off in HSE06 and 0.8 in r²SCAN, and up to 1.1 and 1.7 too low (MgO), and seven faces' affinities 0.3 and 0.4 eV off on average, and up to 0.9 and 1.2; the surface energy is untested."}, "notes": ["The band edges are the crystal's own, and leave out the face's states in the gap.", "Layers, chains or molecules can stay where the learned potential left them, with forces under the limit, so the outer atoms' moves are unsure.", "The cut isn't flat, but goes round some atoms.", "The cut breaks 3.1 Tc–F (2.23 Å) bonds per nm², for the two new faces together.", "The slab is bare and stoichiometric. A learned potential (PET-OMat) chose its cut and starting positions, from which r²SCAN+rVV10 relaxed it, with its middle held. A reconstruction may have been missed.", "The values leave out spin–orbit coupling.", "The remaining notes are on the crystal's structure and ground state.", "The gap of a halide in r²SCAN+rVV10 is typically 25 to 35% too narrow, by our tests."], "caution": "Some of these results are doubtful; see the notes after them.", "structure": {"cell": {"a": 7.082, "b": 10.261, "c": 11.381, "beta": 126.04}, "sites": [["Tc", "4e", 0.0022, 0.1725, 0.155], ["Sb", "4e", 0.402, 0.0177, 0.6824], ["O", "4e", 0.053, 0.5259, 0.3144], ["O", "4e", 0.2548, 0.7437, 0.4439], ["F", "4e", 0.0435, 0.1348, 0.0151], ["F", "4e", 0.1296, 0.2507, 0.3292], ["F", "4e", 0.1756, 0.1497, 0.6462], ["F", "4e", 0.1885, 0.6126, 0.1451], ["F", "4e", 0.2825, 0.0186, 0.4859], ["F", "4e", 0.3783, 0.1189, 0.2828], ["F", "4e", 0.3807, 0.6461, 0.7781], ["F", "4e", 0.4765, 0.5148, 0.6203]], "relaxed_in": "r²SCAN+rVV10", "starting_structure": "a measured one from the Crystallography Open Database", "slab": {"atoms": 144, "thickness_A": 30.8, "surface_cell": {"a": 7.08, "b": 9.21, "gamma": 87.6}}}, "values": {"surface_energy_J_per_m2": 0.22, "ionisation_energy_eV": 9.16, "electron_affinity_eV": 5.44, "ionisation_energy_hse06_eV": 10.08, "electron_affinity_hse06_eV": 5.06, "gap_at_face_eV": 3.07, "empty_surface_states_below_conduction_bottom_eV": 0.65, "tensile_surface_stress_averaged_over_directions_N_per_m": 0.0, "outer_atoms_move_out_from_slab_middle_A": {"O": -0.54}}, "ground_state": {"method": "r²SCAN+rVV10", "program": "dft", "energy_above_hull_meV_per_atom": 0, "magnetic_order": "none"}, "notes_on_the_results": {"notes": ["Relaxing moves O atoms by up to 3.2 Å, so the values are of a face that has rearranged, and may no longer end as it was cut.", "Another cut of this face gives 0.26 J/m².", "The remaining notes are on the crystal's structure and ground state.", "Its volume ends 7% smaller than in the measured structure from which it began. The calculation leaves out thermal and zero-point expansion."]}, "run_times": {"this_property": ["The learned potential PET-OMat, first guess at the structure, which DFT may not use (48 atoms): 15 s on 4 vCPUs (AMD EPYC).", "The learned potential PET-OMat, screening and relaxations of candidate slabs, 4 runs: from 3.7 min (at most 128 atoms, 1 face) to 24 min (at most 200 atoms, 8 faces) on 16 vCPUs, summing to 41 min.", "r²SCAN+rVV10 relaxation in a fixed cell, 10 runs (cell with vacuum): from 81 s (96 atoms, 6 k-points, 7 steps) to 3.6 min (144 atoms, 6 k-points, 8 steps) on 16 vCPUs (Intel Xeon), summing to 24 min.", "r²SCAN+rVV10 single point, 18 runs: from 11 s (48 atoms, 18 k-points) to 2.5 min (144 atoms, 9 k-points, cell with vacuum) on 16 vCPUs, summing to 16 min.", "r²SCAN+rVV10 single point with band energies, 7 runs: from 14 s (48 atoms, 12 k-points, bands at 1 k-point) to 5.5 min (144 atoms, 9 k-points, bands at 17 k-points, cell with vacuum) on 16 vCPUs (Intel Xeon), summing to 21 min.", "HSE06 single point with band energies (48 atoms, 12 k-points, bands at 1 k-point): 42 s on 32 vCPUs (Intel Xeon).", "HSE06 single point, 5 runs (96 atoms, 4 k-points, cell with vacuum): 1.8 to 3.7 min each on 16 vCPUs, summing to 12 min.", "Together these used 31 vCPU-hours.", "These runs were for 5 cuts of its faces together."]}}